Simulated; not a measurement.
{"formula": "YPdAg", "space_group": "I4mm", "property": "orbital make-up of the electronic states", "method": {"name": "r²SCAN, with Löwdin's projections of the states", "program": "our DFT code", "known_error": "In our tests on 61 crystals, our DFT code and VASP agreed within 0.05 eV on a centre and 1 point on a share nine times in ten, but another choice of orbitals often changes a share by 10 to 60% of itself, and typically moves a centre by 0.1 eV, or by 0.3 for an early metal's d and 0.7 for a metal's p."}, "notes": ["Our DFT code projects the states on free atoms' orbitals, made orthogonal by Löwdin's method, and our own script averages over energy, so counts and shares are approximate.", "A shell's centre is the mean energy of the middle 80% of its filled states, over all its element's atoms, and its marks are the means around their 10% and 90% points. Its count includes its share of the bonds, so a formally empty shell has one too.", "Energies are from the Fermi level, and states are counted down to −12 eV, or −17 for Y 4d. A shell may have gaps between its marks, so its centre is a mean and needn't be a level. Weight in a distant band can pull a mark far out, and the centre too.", "Densities of states are of both spins, and are converged to about 5%, except beside narrow peaks and in dips. Those at the Fermi level are averaged over about 0.1 eV, so beside a steep edge they take in its tail.", "The rest of the states lies in shells that aren't named, such as most elements' outer s, or in no orbital, as between the atoms. Most metals' empty p shells aren't projected on, so their neighbours' counts and shares take in part of that weight.", "The d shell of Y is wide enough to take in part of the neighbours' states, so its weight in the filled states and at the Fermi level can be too high."], "caution": "The crystal's structure or ground state is in some doubt; see the notes after the results.", "structure": {"cell": {"a": 3.642, "c": 9.114}, "sites": [["Y", "2a", 0, 0, 0], ["Pd", "2a", 0, 0, 0.3423], ["Ag", "2a", 0, 0, 0.6782]], "relaxed_in": "r²SCAN", "starting_structure": "a calculated one from the Alexandria database"}, "values": {"filled_shells": {"Y 4d": {"electrons_per_atom": 2.1, "centre_eV": -2.19, "lower_mark_eV": -5.1, "upper_mark_eV": -0.3}, "Pd 4d": {"electrons_per_atom": 9.4, "centre_eV": -2.73, "lower_mark_eV": -4.0, "upper_mark_eV": -2.0}, "Ag 4d": {"electrons_per_atom": 9.8, "centre_eV": -5.1, "lower_mark_eV": -5.4, "upper_mark_eV": -3.9}}, "states_at_the_fermi_level_per_eV_per_atom": 0.51, "mean_states_per_eV_per_atom_in_ranges_from_the_fermi_level": {"−1.5 to 0 eV": 0.47, "−0.3 to 0 eV": 0.46, "0 to 0.3 eV": 0.49, "0 to 1.5 eV": 0.36}, "shares_at_the_fermi_level_percent": {"Y 4d": 58, "Pd 4d": 8, "Ag 4d": 2, "the rest": 33}, "states_at_the_fermi_level_per_eV_per_atom_of_its_element": {"Y 4d": 0.89, "Pd 4d": 0.12, "Ag 4d": 0.024}}, "ground_state": {"method": "r²SCAN", "program": "our DFT code", "energy_above_hull_meV_per_atom": 56, "magnetic_order": "none"}, "notes_on_the_results": {"notes": ["Within 1.5 eV of the Fermi level the density of states, per eV and atom and averaged over about 0.1 eV, is highest (0.68) at −0.85 eV. It stays above half of that from −1.03 to +0.42 eV. Within 1.5 eV of the Fermi level it is lowest (0.23) at −1.15 eV.", "The remaining notes are on the crystal's structure and ground state.", "The crystal lies 56 meV per atom above another structure of this formula, one from Alexandria in space group Cmcm."]}, "run_times": {"this_property": ["Our DFT code, r²SCAN single point with density of states (3 atoms, 11×11×11 k-mesh, 19×19×19 k-mesh for the density of states): 64 s on 4 vCPUs (Intel Xeon)."]}}